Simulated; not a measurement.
{"material": "Pm-3m YZn(111) on P-3m1 NiTe₂(0001)", "family": "joints between two conductors", "design": {"substrate": "NiTe2", "film": "YZn", "fit": 1}, "method": "One abrupt interface between two stoichiometric slabs in vacuum, at 0 K, with the film strained to the substrate. Indices are on the axes of each space group's standard setting. Each crystal was relaxed beforehand in r²SCAN+rVV10 in VASP. The learned potential PET-MAD ranked its faces and endings, and with D3 chose the arrangement, and but for magnetic metals and some other magnets set the film's thinning and inner displacements and each slab's far face, which DFT holds as they are. r²SCAN+rVV10 in our DFT code (PAW, 480 eV, dipole correction) relaxed up to 6 Å on each side of the interface, and the same atoms of each slab alone, for up to three pairs of endings. The values are those of the pair with the highest work of separation less the cost of its two cuts, which is the potential's less what the bare slabs gain in DFT.", "check_against_measurements": {"summary": "The works were compared with published values for 30 pairs. The 6 pairs of solid elements, whose values rest on estimated surface energies, were 0.27 J/m² off (root mean square), but the 24 of a metal on a carbide, nitride or boride, mostly measured as liquid drops and then raised by 28% (the median by which the solid metals' calculated surface energies exceed their liquids' measured surface tensions), were 1.3 J/m² too high on average, and their differences hardly beat predicting none (1.15 against 1.26 J/m²). The work functions of 41 faces, nearly all of elements, were 0.31 eV off, and 0.11 eV too low on average. Works between other compounds, and the distance, are unchecked. About a fifth of the library was added after this comparison: most of its magnets, ordered alloys and semimetals, every crystal of over 24 atoms, and those with Pr, Nd or a noble gas.", "properties": {"work of separation": {"bar": "missed, with an error in a change of 1.18 J/m², against a bar of 0.45 and 1.44 for predicting no change", "least_change_taken_as_resolved": "1.45 J/m²"}, "contact potential": {"bar": "missed, with an error in a change of 0.41 eV, against a bar of 0.30 and 0.82 for predicting no change", "least_change_taken_as_resolved": "0.45 eV"}}}, "warnings": ["Nothing tests how far the two crystals would react in time, or whether this interface could be grown. Other faces, endings or oxygen contents can give very different values."], "caution": "Some of these results are doubtful; see the notes after them.", "substrate": {"formula": "NiTe2", "space_group": "P-3m1", "lattice_lengths_A": [3.849, 3.849, 5.288], "face": "(0001)", "cells_in_the_ending": 1, "outer_planes_before_relaxing": "Te, Ni at 1.3 Å, Te at 2.6 Å", "on_the_relaxed_bare_face": "each element's outermost atom lies at a depth of 0.0 Å for Te and 1.3 Å for Ni", "bare_work_function_eV": 4.68}, "film": {"formula": "YZn", "space_group": "Pm-3m", "lattice_lengths_A": [3.553, 3.553, 3.553], "face": "(111)", "cells_in_the_ending": 1, "outer_planes_before_relaxing": "Y, Zn at 1.0 Å, Y at 2.1 Å", "on_the_relaxed_bare_face": "each element's outermost atom lies at a depth of 0.0 Å for Y and 0.9 Å for Zn", "note": "The lattice lengths are the unstrained crystal's, and the bare levels the strained film's.", "bare_work_function_eV": 2.62}, "fit": "4 cells of YZn(111) on 7 of NiTe₂(0001), with [1-10] along [5-4-10], in 89.8 Å² and 111 atoms; the film is strained by +1.3% and +1.3% in the plane and −0.7% along its normal", "values": {"work_of_separation_J_per_m2": 2.19, "shortest_distance_across_A": 2.66, "contact_potential_eV": -2.06}, "standard_errors": {}, "definitions": {"work_of_separation_J_per_m2": "The energy to part the interface into two relaxed slabs, with the film still strained.", "shortest_distance_across_A": "The shortest distance between an atom of the substrate and one of the film.", "contact_potential_eV": "The film's work function less the substrate's, on the bare faces that join."}, "search": ["the learned potential PET-MAD, with D3's dispersion, relaxed 32 placings of 2 pairs of endings, and has a work of separation of 2.27 J/m² for this one", "NiTe₂ ends, before relaxing and in one cell of its face, in Te, Ni at 1.3 Å, Te at 2.6 Å", "YZn ends, before relaxing and in one cell of its face, in Y, Zn at 1.0 Å, Y at 2.1 Å"], "other_endings": ["in the same DFT with YZn ending in Zn, Y at 1.0 Å, Zn at 2.1 Å, which ranks 0.37 J/m² behind: contact potential −0.96 eV and work of separation 1.82 J/m², with a bare work function of 3.72 eV for YZn and Zn–Te nearest across (its joined cell's furthest atom, of Zn, moved 1.31 Å; less sure, for a rearranged joined cell)"], "bonding": "shortest distance across 2.66 Å (Zn–Te, the film's atom first); contacts within 1.17 times their covalent radii and 0.7 Å of both atoms' shortest: Zn–Te 3.3 per nm² at 2.66–2.99 Å, Y–Te 22.3 per nm² at 2.94–3.45 Å, Y–Ni 3.3 per nm² at 3.43–3.60 Å", "structure": {"cell_A": [[-1.925, 10.0, 0.0], [-7.698, -6.667, 0.0], [0.0, 0.0, 40.32]], "symbols": "Te Ni Te Te Ni Te Te Ni Te Te Ni Te Te Ni Te Te Ni Te Te Ni Te Te Ni Te Te Ni Te Te Ni Te Te Ni Te Te Ni Te Te Ni Te Te Ni Te Te Ni Te Te Ni Te Te Ni Te Te Ni Te Te Ni Te Te Ni Te Te Ni Te Zn Y Zn Y Zn Y Zn Y Zn Y Zn Y Zn Y Zn Y Zn Y Zn Y Zn Y Zn Y Zn Y Zn Y Zn Y Zn Y Zn Y Zn Y Zn Y Zn Y Zn Y Zn Y Zn Y Zn Y", "substrate_atoms": 63, "positions_from_the_learned_potential_A": [[-3.85, -2.23, 6.99], [-5.77, -3.34, 8.31], [-5.77, -1.12, 9.59], [-3.85, -2.22, 12.33], [-5.77, -3.33, 13.63], [-5.77, -1.11, 14.93], [-3.95, -2.25, 17.82], [-5.85, -3.27, 19.02], [-6.79, 0.43, 21.19], [-5.77, 1.11, 6.99], [-7.7, -0.01, 8.31], [-7.7, 2.22, 9.59], [-5.77, 1.11, 12.33], [-7.7, -0.0, 13.63], [-7.7, 2.22, 14.93], [-5.87, 0.97, 17.65], [-7.78, -0.13, 18.81], [-8.61, 3.39, 21.61], [-1.92, 1.11, 6.99], [-3.85, -0.01, 8.31], [-3.85, 2.22, 9.59], [-1.92, 1.11, 12.33], [-3.85, -0.0, 13.63], [-3.85, 2.22, 14.93], [-1.82, 1.13, 17.57], [-3.85, 0.03, 18.84], [-3.85, 2.23, 20.14], [-3.85, 4.44, 6.99], [-5.77, 3.33, 8.31], [-5.77, 5.55, 9.59], [-3.85, 4.44, 12.33], [-5.77, 3.33, 13.63], [-5.77, 5.56, 14.93], [-4.0, 4.68, 17.47], [-5.65, 3.28, 18.63], [-5.13, 5.88, 21.7], [-7.7, 4.44, 6.99], [-1.92, 9.99, 8.31], [-7.7, -4.45, 9.59], [-7.7, 4.44, 12.33], [0.0, 0.0, 13.63], [-7.7, -4.44, 14.93], [-7.73, 4.44, 18.04], [-0.12, 0.01, 19.08], [-6.92, -3.12, 21.4], [-7.7, -2.23, 6.99], [-1.92, 3.33, 8.31], [-1.93, 5.55, 9.59], [-7.7, -2.22, 12.33], [-1.92, 3.33, 13.63], [-1.92, 5.56, 14.93], [-7.67, -2.35, 17.64], [-2.08, 3.32, 18.67], [-1.99, 5.39, 19.98], [-1.92, 7.77, 6.99], [-3.85, 6.66, 8.31], [-1.93, -1.12, 9.59], [-1.92, 7.78, 12.33], [-3.85, 6.67, 13.63], [-1.92, -1.11, 14.93], [-1.81, 7.93, 17.68], [-3.76, 6.79, 18.83], [-2.09, -0.97, 20.45], [-3.89, 1.28, 33.33], [-1.97, -0.94, 32.66], [-4.85, -1.49, 31.78], [-3.89, 1.28, 30.59], [-1.96, -0.94, 29.61], [-4.85, -1.49, 28.6], [-3.88, 1.29, 27.64], [-1.96, -0.98, 26.67], [-4.94, -1.48, 25.33], [-3.87, 1.3, 24.75], [-2.08, -0.81, 23.81], [-4.6, -1.38, 22.16], [-4.85, 6.28, 33.33], [-2.93, 4.06, 32.66], [-5.82, 3.51, 31.78], [-4.85, 6.28, 30.59], [-2.93, 4.06, 29.61], [-5.82, 3.51, 28.6], [-4.87, 6.26, 27.63], [-2.89, 4.1, 26.63], [-5.81, 3.51, 25.48], [-4.82, 6.29, 24.66], [-2.98, 4.02, 23.69], [-5.73, 3.05, 22.36], [-7.74, -2.05, 33.33], [-5.82, -4.27, 32.66], [-1.0, 1.84, 31.78], [-7.74, -2.05, 30.59], [-5.81, -4.27, 29.61], [-1.0, 1.84, 28.6], [-7.73, -2.05, 27.48], [-5.82, -4.24, 26.59], [-1.02, 1.84, 25.47], [-7.75, -2.22, 24.27], [-5.63, -4.35, 23.59], [-1.51, 1.69, 22.03], [-8.7, 2.95, 33.33], [-6.78, 0.73, 32.66], [-1.97, 6.84, 31.78], [-8.7, 2.95, 30.59], [-6.78, 0.73, 29.61], [-1.97, 6.84, 28.6], [-8.69, 2.97, 27.61], [-6.8, 0.7, 26.65], [-1.83, 6.76, 25.31], [-8.75, 3.02, 24.64], [-6.81, 0.6, 23.89], [-2.13, 7.24, 22.24]], "relaxed_positions_A": [[-3.85, -2.23, 6.99], [-5.77, -3.34, 8.31], [-5.77, -1.12, 9.59], [-3.85, -2.22, 12.33], [-5.77, -3.33, 13.63], [-5.77, -1.11, 14.93], [-3.99, -2.36, 17.81], [-5.92, -3.26, 19.04], [-6.88, 0.5, 21.19], [-5.77, 1.11, 6.99], [-7.7, -0.01, 8.31], [-7.7, 2.22, 9.59], [-5.77, 1.11, 12.33], [-7.7, 0.0, 13.63], [-7.7, 2.22, 14.93], [-5.86, 0.89, 17.63], [-7.8, -0.18, 18.83], [-8.73, 3.39, 21.61], [-1.92, 1.11, 6.99], [-3.85, -0.01, 8.31], [-3.85, 2.22, 9.59], [-1.92, 1.11, 12.33], [-3.85, 0.0, 13.63], [-3.85, 2.22, 14.93], [-1.78, 1.08, 17.58], [-3.85, -0.08, 18.8], [-3.92, 2.09, 20.09], [-3.85, 4.44, 6.99], [-5.77, 3.33, 8.31], [-5.77, 5.55, 9.59], [-3.85, 4.44, 12.33], [-5.77, 3.33, 13.63], [-5.77, 5.56, 14.93], [-3.95, 4.59, 17.42], [-5.58, 3.19, 18.58], [-5.15, 5.99, 21.76], [-7.7, 4.44, 6.99], [-1.92, 9.99, 8.31], [-7.7, -4.45, 9.59], [-7.7, 4.44, 12.33], [0.0, 0.0, 13.63], [-7.7, -4.44, 14.93], [-7.64, 4.41, 18.16], [-0.08, 0.01, 19.14], [-6.85, -3.08, 21.42], [-7.7, -2.23, 6.99], [-1.92, 3.33, 8.31], [-1.93, 5.55, 9.59], [-7.7, -2.22, 12.33], [-1.92, 3.33, 13.63], [-1.92, 5.56, 14.93], [-7.72, -2.38, 17.64], [-2.11, 3.23, 18.7], [-2.01, 5.3, 20.01], [-1.92, 7.77, 6.99], [-3.85, 6.66, 8.31], [-1.93, -1.12, 9.59], [-1.92, 7.78, 12.33], [-3.85, 6.67, 13.63], [-1.92, -1.11, 14.93], [-1.75, 7.94, 17.65], [-3.72, 6.71, 18.73], [-2.01, -1.15, 20.2], [-3.86, 1.38, 33.3], [-1.93, -0.85, 32.62], [-4.82, -1.4, 31.74], [-3.86, 1.38, 30.56], [-1.93, -0.84, 29.58], [-4.82, -1.4, 28.56], [-3.83, 1.42, 27.57], [-1.92, -0.9, 26.62], [-4.9, -1.38, 25.25], [-3.87, 1.41, 24.65], [-2.08, -0.65, 23.73], [-4.53, -1.2, 21.96], [-4.82, 6.38, 33.3], [-2.89, 4.15, 32.62], [-5.78, 3.6, 31.74], [-4.82, 6.38, 30.56], [-2.89, 4.16, 29.58], [-5.78, 3.6, 28.56], [-4.84, 6.35, 27.6], [-2.87, 4.2, 26.58], [-5.77, 3.62, 25.47], [-4.8, 6.42, 24.68], [-3.01, 4.09, 23.59], [-5.76, 3.15, 22.24], [-7.71, -1.96, 33.3], [-5.78, -4.18, 32.62], [-0.97, 1.93, 31.74], [-7.71, -1.96, 30.56], [-5.78, -4.18, 29.58], [-0.97, 1.93, 28.56], [-7.72, -1.93, 27.45], [-5.8, -4.16, 26.57], [-1.05, 1.89, 25.45], [-7.72, -2.14, 24.26], [-5.58, -4.18, 23.6], [-1.54, 1.82, 21.89], [-8.67, 3.04, 33.3], [-6.74, 0.82, 32.62], [-1.93, 6.94, 31.74], [-8.67, 3.04, 30.56], [-6.74, 0.82, 29.58], [-1.93, 6.93, 28.56], [-8.66, 3.06, 27.56], [-6.77, 0.81, 26.61], [-1.78, 6.85, 25.36], [-8.73, 3.11, 24.6], [-6.78, 0.69, 23.84], [-2.16, 7.22, 22.24]], "largest_force_eV_per_A": 0.03}, "notes_on_the_results": {"warnings": ["The joined cell has rearranged, moving an atom of Te in NiTe₂ by 2.2 Å, and another search could end elsewhere.", "The crystals have begun to react or mix, and the values include that. These atoms have lost at least half of their shortest bonds to their own crystal, and are bonded to the other: 2 Te of NiTe₂ (from Ni to Zn) and 2 Te of NiTe₂ (from Ni to Y)."]}, "run_times": ["structure search with the learned potential PET-MAD and D3 (111 atoms): 160 s on 16 vCPUs (Intel Xeon).", "r²SCAN+rVV10 relaxation of a slab in our DFT code, 5 runs (48 to 111 atoms): 25 to 522 s each on 16 vCPUs (Intel Xeon).", "r²SCAN+rVV10 single point of a slab in our DFT code, 5 runs (48 to 111 atoms): 45 to 252 s each on 16 vCPUs (AMD EPYC, Intel Xeon)."]}